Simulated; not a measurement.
{"fragment": "cymene", "formula": "C10H14", "abbreviations": {"cymene": "p-cymene, C10H14"}, "face": "Ru(0001)", "about": "Part of a network of reactions for the thermal atomic layer deposition of Ru on itself. The slab was cut from the crystal at rev-vdW-DF2's lattice (a = 2.711, c = 4.276 Å), and is 6.4 Å thick, with its lowest 50% of atoms held. In rev-vdW-DF2's tests of this slab with Cl, CO and an adatom, a finer k-mesh than the energies' moved an energy of adsorption by up to 0.01 eV (0.5%), a wider cell (where the site was the same) by 0.01 eV (0.6%), and more held layers by 0.07 eV (3.3%), where the percentages are of those energies' mean size.", "method": "Plane-wave PAW DFT. rev-vdW-DF2 made the structures and vibrations, from starts that learned potentials proposed, and r²SCAN+rVV10, optB88-vdW and RPBE are single points on those structures. optB88-vdW is close kin to rev-vdW-DF2, so their agreement shows little, and RPBE has no dispersion, so it binds large fragments too weakly. A star marks what is adsorbed. Each fragment is alone in its cell on a clean face, where a film that grows is crowded and rough. Energies are electronic, with no zero-point energy unless they say so. The slab is Ru100, with its lowest 50 atoms held, in a cell of 1.59 nm² by 25 Å, with a dipole correction. Its k-mesh is 2×2 shifted for structures and 3×3 shifted for energies, which are extrapolated from a Gaussian smearing of 0.2 eV. Each energy had a search for lower electronic states. rev-vdW-DF2's also tested for a magnet, and the other methods have spin only where it found one. Free molecules and solids were relaxed in rev-vdW-DF2 too, in cells and meshes of their own, and each method has one cutoff for them and the slab. Atoms count as bonded within 1.22 times the sum of their covalent radii plus 0.1 Å, and hollows of different stacking aren't told apart. Wavenumbers are with the slab held still, so by the reduced mass the stretch of a bond to one of its atoms is too low, by up to about half where that atom is much the lighter.", "search": "The learned potential PET-MAD relaxed 64 starts, which were made by docking it at random sites. It then tried 32 changes to the lowest. Another learned potential relaxed 96 more starts. DFT relaxed 4 of the proposed structures.", "known_errors": ["Against 9 binding energies of H, O and small molecules on Ru, Rh and Ir, derived from measurements, the mean absolute error was 0.33 eV (29% of the mean size) in rev-vdW-DF2, 0.49 (43%) in r²SCAN+rVV10, 0.33 (29%) in optB88-vdW and 0.29 (25%) in RPBE. In rev-vdW-DF2, all of them were too strong. RPBE's error is mostly that of NH₃ and two alkanes, which it binds too weakly or not at all. In rev-vdW-DF2, 7 differences between them of over 0.2 eV (0.61 on average) were 25% off, and 100% had the right sign. So rev-vdW-DF2 missed our pass mark (0.2 eV and 25%, with differences under 50% off and 85% right in sign). Trends between faces are barely tested. No measured case had a halogen, a precursor or a large ligand, or was on Mo or a compound.", "A random 75 early fragments were searched again, about three times as hard and from another seed. In rev-vdW-DF2 that found a state over 0.1 eV lower (3% of a mean formation energy) in 6 of them, by at most 0.8 eV. The larger ones among them had had about 50 to 65 starts on PET-MAD, where later ones have 112."], "first_starts_that_became_something_else_on_PET-MAD": {"cyclo[C(CH(CH3)2)CHCC(CH3)CHCH]* + H*": 3}, "adsorption_energy_eV": {"reaction": "cymene(g) → cymene*", "rev-vdW-DF2": -2.75, "r²SCAN+rVV10": -3.25, "optB88-vdW": -2.52, "RPBE": -0.12, "range": "3.13 eV, 145% of their mean size (0.73 eV without RPBE)", "signs": "agree"}, "formation_energy_eV": {"reaction": "10 CH4(g) → cymene* + 13 H2(g)", "rev-vdW-DF2": 5.86, "r²SCAN+rVV10": 6.6, "optB88-vdW": 6.02, "RPBE": 9.88, "range": "4.02 eV, 57% of their mean size (0.74 eV without RPBE)", "signs": "agree"}, "desorption": {"about": "Whole, by detailed balance with an ideal gas, assuming that every collision sticks with no barrier, on 15 sites a nm². It may react sooner. The adsorbate's atoms vibrate harmonically on a rigid slab, with imaginary modes and those under 50 cm⁻¹ raised to that, which understates the entropy of what is loosely bound.", "°C": [200, 300, 400], "rev-vdW-DF2_zero_point_change_on_adsorbing_eV": -0.1, "free_energy_of_adsorption_at_10_Pa_eV": {"rev-vdW-DF2": [-1.32, -1.0, -0.69], "r²SCAN+rVV10": [-1.81, -1.5, -1.19], "optB88-vdW": [-1.09, -0.77, -0.46]}, "log10_rate_constant_per_s": {"rev-vdW-DF2": [-10.2, -5.0, -1.4], "r²SCAN+rVV10": [-15.5, -9.4, -5.1], "optB88-vdW": [-7.7, -3.0, 0.3], "range": [7.8, 6.4, 5.4]}, "unbound_at_this_structure_or_too_weakly_bound_for_a_rate_in": ["RPBE"]}, "in_rev-vdW-DF2": {"bonded": "C to 1 Ru (×5); H to 1 Ru", "bonds_to_the_slab_Å": {"C5–Ru(s)": [2.14], "C6–Ru(s)": [2.49], "C8–Ru(s)": [2.17], "H12–Ru(s)": [1.87], "C21–Ru(s)": [2.17], "C23–Ru(s)": [2.49]}, "own_bonds_Å": {"C1–C5": 1.51, "C5–C6": 1.45, "C6–C8": 1.45, "C8–C10": 1.44, "C10–C11": 1.52, "C11–H12": 1.17, "C11–C13": 1.53, "C11–C17": 1.53, "C10–C21": 1.44, "C5–C23": 1.45, "C21–C23": 1.45}, "bader_charge_e": -0.31, "bader_charges_e": {"C1": 0.03, "C5": -0.07, "C6": -0.13, "C8": -0.12, "C10": -0.07, "C11": 0.03, "C13": 0.02, "C17": 0.02, "C21": -0.12, "C23": -0.13}, "work_function_eV": {"clean": 5.29, "with_it": 4.25}, "d_band_centre_of_the_bonded_atoms_when_clean_eV": -1.46, "largest_move_of_a_slab_atom_Å": 0.08, "wavenumbers_cm-1": "51 65 72 93 128 180 199 221 248 256 269 290 305 339 368 419 443 473 484 542 567 649 652 743 758 779 833 848 853 868 933 947 962 997 1025 1033 1059 1077 1114 1140 1143 1196 1231 1278 1316 1346 1350 1366 1375 1392 1397 1418 1419 1426 1427 1436 1439 1463 2152 2882 2920 2922 2932 2934 2945 2952 2987 2987 3012 3017 3090 3092", "poses_and_their_eV_above_it_on_the_structures_mesh": [["C to 1 Ru (×5); H to 1 Ru", 0.0], ["C to 1 Ru (×5)", 0.06]], "structure_Å": "C1 0.00 0.00 2.95; H2 0.08 -1.07 2.70; H3 -0.16 0.09 4.04; H4 0.97 0.47 2.70; C5 -1.13 0.66 2.21; C6 -1.18 2.09 2.07; H7 -0.27 2.65 2.35; C8 -2.43 2.83 2.18; H9 -2.36 3.84 2.59; C10 -3.68 2.13 2.25; C11 -4.94 2.85 2.72; H12 -5.61 3.25 1.85; C13 -4.66 4.15 3.48; H14 -4.12 4.88 2.87; H15 -4.08 3.95 4.40; H16 -5.61 4.62 3.77; C17 -5.92 1.96 3.48; H18 -6.28 1.12 2.86; H19 -5.46 1.56 4.39; H20 -6.81 2.55 3.76; C21 -3.67 0.69 2.18; H22 -4.50 0.12 2.59; C23 -2.40 -0.02 2.07; H24 -2.42 -1.09 2.35; Ru(s) -1.09 0.63 0.06; Ru(s) -2.48 3.04 0.02; Ru(s) -5.23 3.02 0.03; Ru(s) -3.87 0.63 0.02"}, "run_times": ["a search for a fragment's poses with the learned potential PET-MAD (124 atoms): 401 s on 16 vCPUs (AMD EPYC).", "relaxations with a learned potential, and not DFT (124 atoms): 31 s on one shared H100.", "rev-vdW-DF2 relaxation of a slab, 5 runs (100 to 124 atoms): 82 to 562 s each on 16 vCPUs (AMD EPYC).", "rev-vdW-DF2 single point on a slab, with a search for lower electronic states, 2 runs (100 atoms): 47 to 779 s each on 16 vCPUs (AMD EPYC).", "r²SCAN+rVV10 single point on a slab, with a search for lower electronic states, 2 runs (100 to 124 atoms): 266 to 298 s each on 16 vCPUs (AMD EPYC).", "optB88-vdW single point on a slab, with a search for lower electronic states, 2 runs (100 to 124 atoms): 78 to 100 s each on 16 vCPUs (AMD EPYC).", "RPBE single point on a slab, with a search for lower electronic states, 2 runs (100 to 124 atoms): 54 to 77 s each on 16 vCPUs (AMD EPYC).", "a run of the DFT code that needed more memory (124 atoms): 633 s on 16 vCPUs (AMD EPYC).", "rev-vdW-DF2 single point on a slab, with a search for lower electronic states (124 atoms): 428 s on 32 vCPUs (AMD EPYC).", "rev-vdW-DF2 force constants of an adsorbate by finite differences in the DFT code, 4 runs (124 atoms): 1,060 to 1,289 s each on 16 vCPUs (AMD EPYC)."]}